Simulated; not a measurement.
{"formula": "Ti4MnCu3", "space_group": "P4/mmm", "property": "magnetic moments under pressure", "method": {"name": "r²SCAN, from cells of slightly less and more volume with the shape and atoms relaxed, at 0 K", "program": "dft", "known_error": "In our tests of r²SCAN on three strongly magnetic metals, the net moment's fall with pressure was within 12% of the measured one in two of them, but three times too small in YFe₂, and in 29 crystals whose d ln m/d ln V was 1 or more, another meta-GGA found no magnetic order in half, and typically differed by a factor of two in the rest."}, "notes": ["The remaining notes are on the crystal's structure and ground state.", "r²SCAN can give a metal moments that are too large, or that the real one lacks, and can choose the wrong order."], "values": {"log_moment_slope_with_log_volume": 2.17, "hydrostatic_bulk_modulus_GPa": 149}, "structure": {"cell": {"a": 3.015, "c": 12.338}, "sites": [["Ti", "2g", 0, 0, 0.1148], ["Ti", "2g", 0, 0, 0.3722], ["Mn", "1c", 0.5, 0.5, 0], ["Cu", "1d", 0.5, 0.5, 0.5], ["Cu", "2h", 0.5, 0.5, 0.2399]], "relaxed_in": "r²SCAN", "starting_structure": "a calculated one from the Alexandria database"}, "ground_state": {"method": "r²SCAN", "program": "dft", "energy_above_hull_meV_per_atom": 43, "magnetic_order": "ferrimagnetic"}, "notes_on_the_results": {"notes": ["With 2% less and more volume (steps of 0.02 in ln V), and the shape and atoms relaxed, in the same magnetic order, the pressure changes by +3.11 and −2.85 GPa, which is a bulk modulus of 149 GPa. Each 1% of volume changes a by 0.30% and c by 0.39%.", "The integral of the spin density's size, which is 0.40 μB per atom, changes by −4.15% when squeezed and by +4.54% when stretched, so d ln m/d ln V is 2.17. The net moment changes by −0.047 and +0.043 μB per formula unit."]}, "run_times": {"this_property": ["r²SCAN relaxation in a fixed cell, 7 runs (8 atoms, 768 k-points, spin-polarised): from 10 s to 18 s (both of those: 1 step) on 16 vCPUs, summing to 1.8 min."]}}